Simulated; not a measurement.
{"molecule": "InH3(AsH3)", "what": "The cross section and rate for the ionisation of (arsine)trihydridoindium by electrons, with its polarisability, in the gas", "formula": "H6AsIn", "ligands": {"AsH3": "arsine"}, "about": "Each species is calculated as one molecule in vacuum, in its lowest form found. Molecules are chosen to fill series, and some have never been made.", "series": ["The ions of MH3(AsH3), in the gas", "The ions of In(AsH3)X3, in the gas", "The ions of InH3L (L neutral), in the gas", "The ions of InHₙ(AsH3), in the gas"], "method": {"structure": "The lowest form found of the neutral, a singlet, from starts that the learned potential OrbMol-v2 proposed. It was relaxed in ωB97X-D3(BJ), in PySCF.", "cross_section": "The binary-encounter-Bethe (BEB) model of Kim and Rudd (Phys. Rev. A 50, 3954), a formula with no fitted constant, on the binding and kinetic energies of Hartree–Fock orbitals from PySCF 2.15.1. Those are in def2-TZVP. The level with the largest share (100%) of the orbital that ωB97X-D3(BJ)'s ion lacks is moved to ωB97M-V's vertical ionisation energy, as is any that lies above that, and the others keep Hartree–Fock's energies, which are often too deep. The rates depend strongly on those levels, so they're rougher than the peak. It's the total over all the ions that a collision gives, but leaves out excitation followed by autoionisation. Orbitals of like energies are listed together. Atoms beyond Ne have that basis uncontracted, and SBKJC core potentials, after Huo and Kim (Chem. Phys. Lett. 319, 576). Ionisation from those cores is left out.", "on_G₀W₀'s_levels": "The same sum, on ωB97X-D3(BJ)'s orbitals in that basis, with their binding energies from PySCF's G₀W₀ (density-fitted, by analytic continuation), and with no level moved. Each estimates a band of the photoelectron spectrum, without spin–orbit coupling, though beyond about 20 eV a real band often breaks up into satellites. Levels that DFT puts deeper than 40 eV only keep DFT's energies, and are marked so. A level's make-up is Löwdin's, in the free atoms' orbitals.", "dipole_and_polarisability": "ωB97M-V without its VV10 term, in PySCF, with all electrons in x2c-TZVPPall and diffuse functions. The polarisability is the electronic part alone, from the dipole in small static fields."}, "checks_against_measurements": ["On 13 measured peak cross sections of main-group molecules (etchants, CO2 and halides of Si, Ga, Ge and Sn), BEB on Hartree–Fock's levels is off by a mean of 1.54 Å² (20.6%), and it misses the limits that were set beforehand (20% in values, 50% in their differences, and 85% of those with the right sign). Its mean signed error is -9.8%, and its largest is 3.71 Å². Its differences between related molecules are 38% off, and 10 of the 11 that are clearly not zero have the right sign. On those 13, BEB on G₀W₀'s levels is off by 22.7%, and misses the limits too. On 7 more (alcohols, oxides of nitrogen and C2H2), which are too few to judge, the two are off by 12.5% and 20.6%, or 16.1% and 19.5% with a rough value for SiMe4.", "The rates, and the cross sections away from the peak, aren't checked.", "On 240 measured photoelectron bands up to 20 eV, of 50 small closed-shell molecules with no metal (matched in order), G₀W₀ is off by a mean of 0.24 eV (1.6%) and at most 1.0 eV, which passes the limit of 3% that was set beforehand. On 58 measured first bands of closed shells, many with heavy atoms, G₀W₀ is off by a mean of 0.15 eV (1.3%) and at most 0.5 eV, which passes the limit of 3% that was set beforehand. Radicals' aren't checked.", "On 16 measured polarisabilities (of hydrides, halides, three metallocenes and OsO4), ωB97M-V is off by a mean of 0.31 Å³ (3.6%), which passes the limit of 6% that was set beforehand, as do its trends. It had no case like this one, so this counts as unchecked."], "vertical_ionisation_energy_eV": {"ωB97M-V": 9.9, "PBE0-D3(BJ)": 9.63, "r²SCAN-D4": 9.54, "B2GP-PLYP-D3(BJ)": 9.75, "CCSD(T)": 9.85}, "Hartree–Fock_orbitals_[binding_eV,kinetic_eV,electrons]": [[10.5, 17.9, 4, "moved to the ionisation energy"], [11.2, 17.3, 2], [14.8, 14.9, 4], [15.3, 13.7, 2], [24.2, 11.2, 2], [27.2, 121.0, 10], [96.6, 89.6, 6], [143.9, 59.7, 2]], "BEB_cross_section_Å²": {"10 eV": 0.0343, "12 eV": 0.891, "15 eV": 2.33, "20 eV": 4.99, "30 eV": 8.11, "50 eV": 10.3, "70 eV": 10.5, "100 eV": 9.92, "200 eV": 7.66, "500 eV": 4.49, "1000 eV": 2.74}, "its_peak": {"eV": 64, "Å²": 10.5}, "BEB_rate_coefficient_for_Maxwellian_electrons_m³_per_s": {"kT = 2 eV": {"value": 4.2e-16, "with_the_methods'_highest_and_lowest_ionisation_energies": [4.2e-16, 5.1e-16]}, "kT = 3 eV": {"value": 3.1e-15, "with_the_methods'_highest_and_lowest_ionisation_energies": [3.1e-15, 3.6e-15]}, "kT = 5 eV": {"value": 1.8e-14, "with_the_methods'_highest_and_lowest_ionisation_energies": [1.8e-14, 2e-14]}, "kT = 10 eV": {"value": 8.5e-14, "with_the_methods'_highest_and_lowest_ionisation_energies": [8.5e-14, 8.9e-14]}}, "on_G₀W₀'s_levels": {"G₀W₀_levels_[binding_eV,kinetic_eV,electrons,make-up]": [[10.0, 18.7, 4, "66% H 1s, 29% In 5p"], [10.9, 18.0, 2, "51% As 4p, 24% H 1s"], [14.3, 15.1, 4, "51% H 1s, 45% As 4p"], [14.4, 14.5, 2, "45% In 5s, 36% H 1s"], [21.9, 16.6, 2, "56% As 4s, 32% H 1s"], [23.7, 118.4, 10, "98% In 4d"], [84.4, 89.9, 6, "100% In 4p", "DFT's"], [127.6, 60.5, 2, "99% In 4s", "DFT's"]], "BEB_cross_section_Å²": {"12 eV": 0.848, "15 eV": 2.39, "20 eV": 5.15, "30 eV": 8.54, "50 eV": 10.9, "70 eV": 11.1, "100 eV": 10.5, "200 eV": 8.14, "500 eV": 4.78, "1000 eV": 2.91}, "its_peak": {"eV": 64, "Å²": 11.1}, "BEB_rate_coefficient_for_Maxwellian_electrons_m³_per_s": {"kT = 2 eV": 4e-16, "kT = 3 eV": 3.1e-15, "kT = 5 eV": 1.9e-14, "kT = 10 eV": 8.8e-14}, "agreement": "Its first level, at 10.04 eV, is 1% above ωB97M-V's vertical ionisation energy without its spin–orbit shift. Its peak is 5% above that on Hartree–Fock's levels, and its rate at kT = 3 eV is within 1% of theirs."}, "in_ωB97M-V": {"dipole_moment_D": 3.44, "mean_polarisability_Å³": 11.7}, "atoms_in_ωB97X-D3(BJ)_Å": "In 0.000 0.000 0.000; H 0.338 -1.693 -0.006; H 1.210 1.095 0.565; H -1.279 0.603 -0.992; As -1.483 -0.024 2.376; H -2.731 -0.857 2.473; H -2.073 1.254 2.907; H -0.849 -0.488 3.658", "run_times": ["ωB97X-D3(BJ) relaxations of a neutral species, with its vibrations, and its single points in four functionals and with spin–orbit coupling, and its ions at that structure, its Hartree–Fock orbitals and its dipole in small fields, in PySCF (8 atoms): 504 s on 4 vCPUs (AMD EPYC).", "ωB97X-D3(BJ) single points of a neutral and its cation, with the neutral's Hartree–Fock orbitals and G0W0 levels, in PySCF (8 atoms): 34 s on 4 vCPUs (Intel Xeon)."]}